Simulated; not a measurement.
{"material": "Ba on ZnTe(110)", "family": "semiconductors under one contact", "design": {"semiconductor": "ZnTe", "face": "(110)", "contact": "Ba"}, "name": "Ba on ZnTe(110)", "semiconductor": "ZnTe", "semiconductor_face": "(110)", "contact": "Ba", "contact_structure": "bcc", "contact_space_group": "Im-3m", "spin": "none, so any magnetic order is left out", "terminating_element": null, "segregated_element": null, "method": "Periodic cells of alternating semiconductor and contact, each with two interfaces and its own orientation of the contact, which takes the strain. The learned potential PET-MAD chose each cell's endings and arrangement. Our DFT code then relaxed all but the semiconductor's middle in r²SCAN (PAW, 480 eV). A barrier joins r²SCAN's Fermi level to the bulk's HSE06 band edges through the electrostatic potential in that middle, with spin–orbit coupling in the valence edge. It and the interface energy are means of the cell's two interfaces. The interface energy is against the bulk semiconductor and the strained contact, whose strain energy is the learned potential's, at the chemical potentials given, which are in the middle of any range that is left free, and against the pure element for any added atoms. That with no reservoir has each cell at the potentials that favour it least, of those that the two crystals allow. A relaxation has settled once its forces are under 0.12 eV/Å and the next step promises under 0.03 eV, or once they are under 0.35 eV/Å and two steps have gained under 0.03 eV.", "check_against_measurements": {"summary": "The calculated electron barriers were compared with 84 published values, for cleanly laid metals and a few silicides on 16 semiconductors, and their difference between two semiconductors under one contact was 0.42 eV off (root mean square), or 0.38 eV without two partly finished cases. Diamond, SiC, GaN and ZnO were then set aside, as their barriers had been 0.6 to 1.2 eV off in separate checks of changing the contact, and on the other eleven it was 0.30 eV off, against 0.58 eV for predicting none, with barriers that were 0.16 eV too low on average, and nearly 0.4 eV on ZnS, ZnTe and CdTe. The difference between two contacts on one III–V crystal was worse than predicting none, and so was that between two nitrides or other such compounds on Si or Ge. On Ge, counting a later comparison, six of the seven contacts that were calculated under 0.35 eV measure 0.49 to 0.60. The ordered alloys, InAs, GaSb, AlSb, AlP, BP, BAs, BeTe, CdSe, the polar faces of CdS, compound contacts on any of these but Si and Ge, hole barriers, interface energies and the effect of changing the face are unchecked.", "properties": {"electron barrier": {"bar": "missed, with an error in a change of 0.42 eV, against a bar of 0.40 and 1.50 for predicting no change, once two partly finished cases are counted", "least_change_taken_as_resolved": "0.45 eV"}}, "failed": {"a barrier's change between two contacts on one III–V crystal": "an error in a change of 0.22 eV, against a bar of 0.40 and 0.17 for predicting no change", "a barrier's change between two nitrides or other such compounds on Si or Ge": "an error in a change of 0.36 eV, against a bar of 0.40 and 0.26 for predicting no change"}}, "notes": ["every interface is clean and at 0 K; the search lets the outer 3 to 4 Å of each crystal mix, which for a reactive metal can take up most or all of the contact, as that may be only 11 Å thick", "the search is short and can miss the lowest arrangement, and the barriers have no image lowering or band bending", "the k-mesh is shifted to leave out the zone's centre, so states at a band's very edge aren't sampled; a negative barrier means that the Fermi level lies in the band, and its size is rough", "VASP supplied the band edges' small steps from the k-mesh to the true extrema, and the spin–orbit shift"], "caution": "Some of these results are doubtful; see the notes after them.", "electron_barrier_eV": 0.74, "hole_barrier_eV": 1.22, "hse06_band_gap_eV": 1.96, "interface_energy_J_per_m2": -3.04, "interface_energy_with_no_reservoir_J_per_m2": -2.66, "values_are": "means over the cells", "cells_without_a_result": 0, "barrier_standard_error_eV": 0.32, "barrier_standard_error_is": "from these cells' scatter", "chemical_potentials_against_the_elements_eV": {"Zn": -0.57, "Te": -0.57, "Ba": 0.0}, "cells": [{"contact_face": "(110)", "contact_strains_percent": [4.5, 4.5], "area_angstrom2": 79.3, "formula": "Ba21Te38Zn30", "electron_barrier_eV": 0.43, "hole_barrier_eV": 1.53, "interface_energy_J_per_m2": -3.14, "rough_electron_barriers_at_the_semiconductors_upper_and_lower_faces_from_the_field_in_its_middle_eV": [0.27, 0.58], "depth_of_the_deepest_atom_whose_bonding_differs_from_the_bulks_angstrom": 4.8, "k_mesh": [4, 4, 1], "largest_force_eV_per_angstrom": 0.075, "relaxation_settled": true, "thickest_mixed_layer_angstrom": 6.4, "contact_atoms": 21, "contact_atoms_over_3.6_angstrom_from_the_semiconductors": 4, "structure_from_the_learned_potential": {"lattice_angstrom": [[4.324, 6.115, 0.0], [-8.647, 6.115, 0.0], [1.019, 0.837, 41.468]], "species": ["Te", "Te", "Te", "Te", "Zn", "Ba", "Ba", "Ba", "Ba", "Zn", "Te", "Te", "Te", "Zn", "Te", "Zn", "Zn", "Te", "Te", "Zn", "Te", "Te", "Te", "Zn", "Zn", "Zn", "Te", "Te", "Te", "Zn", "Zn", "Zn", "Te", "Te", "Te", "Zn", "Zn", "Zn", "Te", "Te", "Te", "Zn", "Zn", "Zn", "Te", "Te", "Te", "Zn", "Zn", "Zn", "Te", "Te", "Te", "Zn", "Zn", "Zn", "Zn", "Te", "Te", "Zn", "Te", "Zn", "Ba", "Zn", "Zn", "Te", "Ba", "Zn", "Te", "Te", "Ba", "Ba", "Ba", "Te", "Te", "Te", "Te", "Ba", "Ba", "Ba", "Ba", "Ba", "Ba", "Ba", "Ba", "Ba", "Ba", "Ba", "Ba"], "cartesian_positions_angstrom": [[-0.406, 5.555, -14.804], [-4.845, 3.831, -14.526], [-0.425, 0.812, -14.349], [-4.686, 8.291, -14.307], [0.764, 7.722, -13.247], [2.028, 4.485, -12.604], [-6.476, 5.925, -12.246], [-2.135, 7.085, -11.804], [-1.539, 2.175, -10.666], [-6.645, 8.583, -10.109], [0.03, 5.134, -10.03], [-4.19, 4.63, -9.935], [-4.422, 10.807, -9.877], [-2.148, 9.782, -9.182], [-2.173, 7.677, -7.652], [-4.355, 6.081, -7.599], [0.061, 6.111, -7.558], [-6.495, 7.632, -7.561], [-2.158, 1.539, -7.501], [4.297, 6.137, -7.498], [-4.324, 4.586, -5.405], [-4.324, 10.701, -5.405], [0.0, 4.586, -5.405], [-2.162, 9.172, -5.405], [-6.486, 9.172, -5.405], [-2.162, 3.057, -5.405], [-2.162, 7.643, -3.243], [-6.486, 7.643, -3.243], [-2.162, 1.529, -3.243], [-4.324, 6.115, -3.243], [-8.647, 6.115, -3.243], [0.0, 6.115, -3.243], [-4.324, 4.586, -1.081], [-4.324, 10.701, -1.081], [0.0, 4.586, -1.081], [-2.162, 9.172, -1.081], [-6.486, 9.172, -1.081], [-2.162, 3.057, -1.081], [-2.162, 7.643, 1.081], [-6.486, 7.643, 1.081], [-2.162, 1.529, 1.081], [-4.324, 6.115, 1.081], [-8.647, 6.115, 1.081], [0.0, 6.115, 1.081], [-4.324, 4.586, 3.243], [-4.324, 10.701, 3.243], [0.0, 4.586, 3.243], [-2.162, 9.172, 3.243], [-6.486, 9.172, 3.243], [-2.162, 3.057, 3.243], [-2.162, 7.643, 5.405], [-6.486, 7.643, 5.405], [-2.162, 1.529, 5.405], [-4.324, 6.115, 5.405], [-8.647, 6.115, 5.405], [0.0, 6.115, 5.405], [2.034, 3.601, 6.985], [-4.11, 4.354, 7.309], [-0.188, 4.617, 7.538], [-2.042, 9.182, 7.589], [-4.301, 10.724, 7.608], [-1.906, 2.379, 8.02], [-5.98, 6.514, 9.117], [3.336, 6.212, 9.623], [-3.52, 3.71, 9.924], [-1.855, 9.32, 10.412], [0.003, 6.194, 10.511], [-1.757, 2.138, 10.623], [1.252, 2.913, 11.048], [-3.297, 6.002, 11.169], [-4.447, 8.521, 13.048], [-4.191, 3.683, 13.356], [-0.202, 0.951, 13.384], [-2.788, 10.687, 15.181], [-2.93, 6.206, 15.384], [1.492, 7.528, 15.642], [1.664, 2.927, 15.491], [-1.316, 8.394, 17.367], [-5.562, 6.693, 17.428], [3.239, 5.204, 17.399], [-1.095, 3.962, 17.114], [-3.278, 9.958, 21.17], [1.031, 2.328, 21.21], [1.039, 6.885, 21.155], [-3.265, 5.365, 21.183], [3.464, 5.467, 24.891], [-1.05, 3.89, 25.123], [-1.136, 8.644, 24.898], [-5.342, 7.093, 24.957]]}, "structure_relaxed_in_r2scan": {"lattice_angstrom": [[4.324, 6.115, 0.0], [-8.647, 6.115, 0.0], [1.017, 0.816, 41.618]], "species": ["Te", "Te", "Te", "Te", "Zn", "Ba", "Ba", "Ba", "Ba", "Zn", "Te", "Te", "Te", "Zn", "Te", "Zn", "Zn", "Te", "Te", "Zn", "Te", "Te", "Te", "Zn", "Zn", "Zn", "Te", "Te", "Te", "Zn", "Zn", "Zn", "Te", "Te", "Te", "Zn", "Zn", "Zn", "Te", "Te", "Te", "Zn", "Zn", "Zn", "Te", "Te", "Te", "Zn", "Zn", "Zn", "Te", "Te", "Te", "Zn", "Zn", "Zn", "Zn", "Te", "Te", "Zn", "Te", "Zn", "Ba", "Zn", "Zn", "Te", "Ba", "Zn", "Te", "Te", "Ba", "Ba", "Ba", "Te", "Te", "Te", "Te", "Ba", "Ba", "Ba", "Ba", "Ba", "Ba", "Ba", "Ba", "Ba", "Ba", "Ba", "Ba"], "cartesian_positions_angstrom": [[-0.367, 5.614, -14.913], [-4.781, 3.825, -14.464], [-0.468, 0.92, -14.231], [-4.641, 8.312, -14.234], [0.868, 7.69, -13.273], [1.968, 4.465, -12.682], [-6.48, 5.924, -12.29], [-2.047, 7.014, -12.11], [-1.539, 2.121, -10.685], [-6.677, 8.633, -10.095], [0.044, 5.082, -9.998], [-4.214, 4.636, -9.901], [-4.44, 10.778, -9.842], [-2.156, 9.748, -9.194], [-2.178, 7.672, -7.596], [-4.364, 6.087, -7.628], [0.04, 6.104, -7.59], [-6.508, 7.638, -7.544], [-2.171, 1.528, -7.478], [4.287, 6.129, -7.526], [-4.324, 4.586, -5.405], [-4.324, 10.701, -5.405], [0.0, 4.586, -5.405], [-2.162, 9.172, -5.405], [-6.486, 9.172, -5.405], [-2.162, 3.057, -5.405], [-2.162, 7.643, -3.243], [-6.486, 7.643, -3.243], [-2.162, 1.529, -3.243], [-4.324, 6.115, -3.243], [-8.647, 6.115, -3.243], [0.0, 6.115, -3.243], [-4.324, 4.586, -1.081], [-4.324, 10.701, -1.081], [0.0, 4.586, -1.081], [-2.162, 9.172, -1.081], [-6.486, 9.172, -1.081], [-2.162, 3.057, -1.081], [-2.162, 7.643, 1.081], [-6.486, 7.643, 1.081], [-2.162, 1.529, 1.081], [-4.324, 6.115, 1.081], [-8.647, 6.115, 1.081], [0.0, 6.115, 1.081], [-4.324, 4.586, 3.243], [-4.324, 10.701, 3.243], [0.0, 4.586, 3.243], [-2.162, 9.172, 3.243], [-6.486, 9.172, 3.243], [-2.162, 3.057, 3.243], [-2.162, 7.643, 5.405], [-6.486, 7.643, 5.405], [-2.162, 1.529, 5.405], [-4.324, 6.115, 5.405], [-8.647, 6.115, 5.405], [0.0, 6.115, 5.405], [2.019, 3.573, 7.05], [-4.12, 4.344, 7.271], [-0.214, 4.606, 7.522], [-2.064, 9.208, 7.587], [-4.319, 10.724, 7.592], [-1.904, 2.35, 8.062], [-5.978, 6.455, 9.148], [3.386, 6.217, 9.726], [-3.515, 3.675, 9.914], [-1.832, 9.269, 10.371], [0.032, 6.205, 10.522], [-1.656, 2.231, 10.671], [1.207, 2.889, 10.941], [-3.289, 5.998, 11.136], [-4.466, 8.51, 13.1], [-4.19, 3.695, 13.371], [-0.202, 0.946, 13.393], [-2.774, 10.701, 15.108], [-2.928, 6.201, 15.353], [1.491, 7.525, 15.569], [1.644, 2.933, 15.442], [-1.296, 8.403, 17.368], [-5.545, 6.726, 17.416], [3.238, 5.217, 17.39], [-1.106, 3.951, 17.141], [-3.284, 9.972, 21.188], [1.05, 2.337, 21.218], [1.055, 6.915, 21.209], [-3.274, 5.388, 21.229], [3.487, 5.47, 24.899], [-1.043, 3.883, 25.144], [-1.144, 8.697, 24.95], [-5.346, 7.113, 25.059]]}}, {"contact_face": "(110)", "contact_strains_percent": [-1.5, -1.5], "area_angstrom2": 105.8, "formula": "Ba31Te51Zn44", "electron_barrier_eV": 1.06, "hole_barrier_eV": 0.9, "interface_energy_J_per_m2": -2.93, "rough_electron_barriers_at_the_semiconductors_upper_and_lower_faces_from_the_field_in_its_middle_eV": [0.99, 1.13], "depth_of_the_deepest_atom_whose_bonding_differs_from_the_bulks_angstrom": 4.4, "k_mesh": [4, 2, 1], "largest_force_eV_per_angstrom": 0.097, "relaxation_settled": true, "thickest_mixed_layer_angstrom": 6.9, "contact_atoms": 31, "contact_atoms_over_3.6_angstrom_from_the_semiconductors": 6, "structure_from_the_learned_potential": {"lattice_angstrom": [[8.647, 0.0, 0.0], [0.0, 12.229, 0.0], [2.928, 4.177, 42.785]], "species": ["Zn", "Te", "Te", "Te", "Zn", "Zn", "Zn", "Te", "Ba", "Ba", "Ba", "Ba", "Te", "Te", "Zn", "Te", "Zn", "Ba", "Te", "Te", "Ba", "Ba", "Zn", "Te", "Zn", "Te", "Zn", "Te", "Zn", "Zn", "Te", "Te", "Te", "Te", "Te", "Zn", "Zn", "Zn", "Zn", "Te", "Te", "Te", "Te", "Zn", "Zn", "Zn", "Zn", "Te", "Te", "Te", "Te", "Zn", "Zn", "Zn", "Zn", "Te", "Te", "Te", "Te", "Zn", "Zn", "Zn", "Zn", "Te", "Te", "Te", "Te", "Zn", "Zn", "Zn", "Zn", "Te", "Te", "Te", "Te", "Zn", "Zn", "Zn", "Zn", "Zn", "Zn", "Te", "Zn", "Te", "Te", "Te", "Zn", "Zn", "Te", "Zn", "Zn", "Te", "Zn", "Te", "Ba", "Zn", "Te", "Te", "Ba", "Ba", "Ba", "Ba", "Ba", "Te", "Te", "Te", "Te", "Te", "Ba", "Ba", "Ba", "Ba", "Ba", "Ba", "Ba", "Ba", "Ba", "Ba", "Ba", "Ba", "Ba", "Ba", "Ba", "Ba", "Ba", "Ba"], "cartesian_positions_angstrom": [[0.616, 3.252, -16.382], [8.199, 7.568, -16.533], [3.845, 8.575, -15.697], [1.396, 12.321, -15.618], [6.839, 2.755, -15.586], [4.669, 3.872, -15.431], [8.147, 4.952, -14.624], [2.295, 4.396, -14.138], [4.533, 11.598, -13.993], [0.991, 8.968, -13.689], [5.443, 6.495, -13.401], [0.305, 1.847, -12.665], [5.666, 2.434, -13.081], [6.636, 9.594, -12.256], [0.124, 5.794, -12.354], [2.303, 11.475, -11.43], [2.128, 6.523, -11.105], [3.799, 2.502, -10.182], [4.56, 5.752, -10.242], [0.474, 4.388, -10.046], [4.376, 9.212, -9.72], [0.095, 9.456, -9.551], [6.388, 11.602, -8.538], [6.318, 2.01, -7.755], [0.092, 5.838, -7.743], [2.064, 1.45, -7.54], [4.423, 6.146, -7.55], [2.175, 7.606, -7.55], [4.242, -0.019, -7.613], [8.503, 0.091, -7.657], [6.641, 7.603, -7.543], [0.0, 10.701, -5.405], [0.0, 4.586, -5.405], [4.324, 10.701, -5.405], [4.324, 4.586, -5.405], [2.162, 3.057, -5.405], [2.162, 9.172, -5.405], [6.486, 3.057, -5.405], [6.486, 9.172, -5.405], [2.162, 1.529, -3.243], [2.162, 7.643, -3.243], [6.486, 1.529, -3.243], [6.486, 7.643, -3.243], [4.324, 6.115, -3.243], [4.324, 0.0, -3.243], [0.0, 6.115, -3.243], [0.0, 0.0, -3.243], [4.324, 4.586, -1.081], [4.324, 10.701, -1.081], [0.0, 4.586, -1.081], [0.0, 10.701, -1.081], [6.486, 9.172, -1.081], [6.486, 3.057, -1.081], [2.162, 9.172, -1.081], [2.162, 3.057, -1.081], [6.486, 7.643, 1.081], [6.486, 1.529, 1.081], [2.162, 7.643, 1.081], [2.162, 1.529, 1.081], [0.0, 0.0, 1.081], [0.0, 6.115, 1.081], [4.324, 0.0, 1.081], [4.324, 6.115, 1.081], [0.0, 10.701, 3.243], [0.0, 4.586, 3.243], [4.324, 10.701, 3.243], [4.324, 4.586, 3.243], [2.162, 3.057, 3.243], [2.162, 9.172, 3.243], [6.486, 3.057, 3.243], [6.486, 9.172, 3.243], [2.162, 1.529, 5.405], [2.162, 7.643, 5.405], [6.486, 1.529, 5.405], [6.486, 7.643, 5.405], [4.324, 6.115, 5.405], [4.324, 0.0, 5.405], [0.0, 6.115, 5.405], [0.0, 0.0, 5.405], [6.563, 9.251, 7.464], [2.155, 9.203, 7.506], [4.327, 10.661, 7.464], [6.358, 3.031, 7.62], [8.569, 4.616, 7.586], [4.191, 4.55, 7.595], [0.048, 10.809, 7.672], [1.886, 2.804, 7.719], [0.454, 1.034, 9.042], [6.487, 1.529, 9.898], [0.382, 5.995, 9.764], [4.703, 5.897, 9.91], [2.395, 7.796, 9.905], [2.499, 2.221, 10.075], [6.798, 7.708, 10.024], [4.792, 10.626, 10.646], [4.394, 3.599, 10.75], [1.769, 12.032, 11.243], [0.813, 4.056, 11.757], [7.881, 1.332, 13.009], [2.984, 6.304, 12.807], [0.146, 9.43, 12.335], [6.742, 5.537, 12.915], [3.492, 1.722, 13.344], [5.605, 11.148, 13.903], [5.981, 3.098, 15.463], [0.582, 7.186, 15.062], [1.316, 11.795, 15.393], [4.997, 7.235, 15.432], [-0.213, 1.539, 17.619], [4.193, 0.76, 17.256], [3.046, 4.977, 17.119], [2.7, 9.124, 16.993], [7.262, 5.6, 17.427], [7.198, 9.718, 16.468], [1.537, 3.396, 20.87], [5.793, 3.36, 21.072], [4.414, 7.478, 21.347], [2.696, 11.527, 21.266], [0.179, 7.44, 20.847], [6.973, 11.343, 21.027], [2.28, 5.162, 24.577], [6.522, 5.851, 25.039], [5.408, 10.016, 25.51], [4.549, 1.776, 24.816], [1.076, 9.086, 24.824], [0.125, 1.25, 24.509]]}, "structure_relaxed_in_r2scan": {"lattice_angstrom": [[8.647, 0.0, 0.0], [0.0, 12.229, 0.0], [2.958, 4.166, 42.952]], "species": ["Zn", "Te", "Te", "Te", "Zn", "Zn", "Zn", "Te", "Ba", "Ba", "Ba", "Ba", "Te", "Te", "Zn", "Te", "Zn", "Ba", "Te", "Te", "Ba", "Ba", "Zn", "Te", "Zn", "Te", "Zn", "Te", "Zn", "Zn", "Te", "Te", "Te", "Te", "Te", "Zn", "Zn", "Zn", "Zn", "Te", "Te", "Te", "Te", "Zn", "Zn", "Zn", "Zn", "Te", "Te", "Te", "Te", "Zn", "Zn", "Zn", "Zn", "Te", "Te", "Te", "Te", "Zn", "Zn", "Zn", "Zn", "Te", "Te", "Te", "Te", "Zn", "Zn", "Zn", "Zn", "Te", "Te", "Te", "Te", "Zn", "Zn", "Zn", "Zn", "Zn", "Zn", "Te", "Zn", "Te", "Te", "Te", "Zn", "Zn", "Te", "Zn", "Zn", "Te", "Zn", "Te", "Ba", "Zn", "Te", "Te", "Ba", "Ba", "Ba", "Ba", "Ba", "Te", "Te", "Te", "Te", "Te", "Ba", "Ba", "Ba", "Ba", "Ba", "Ba", "Ba", "Ba", "Ba", "Ba", "Ba", "Ba", "Ba", "Ba", "Ba", "Ba", "Ba", "Ba"], "cartesian_positions_angstrom": [[0.68, 3.184, -16.322], [8.207, 7.499, -16.49], [3.847, 8.533, -15.723], [1.359, 12.317, -15.638], [6.901, 2.89, -15.549], [4.674, 3.837, -15.476], [8.133, 5.125, -14.65], [2.271, 4.416, -14.234], [4.548, 11.565, -14.05], [1.003, 8.965, -13.7], [5.376, 6.436, -13.379], [0.302, 1.908, -12.612], [5.633, 2.424, -13.125], [6.615, 9.515, -12.299], [0.099, 5.869, -12.319], [2.294, 11.483, -11.465], [2.152, 6.513, -11.065], [3.865, 2.405, -10.127], [4.559, 5.692, -10.195], [0.458, 4.42, -10.029], [4.346, 9.2, -9.757], [0.086, 9.446, -9.585], [6.36, 11.622, -8.703], [6.372, 2.021, -7.745], [0.084, 5.861, -7.725], [2.043, 1.434, -7.518], [4.417, 6.144, -7.541], [2.168, 7.597, -7.533], [4.281, 0.008, -7.61], [8.429, 0.102, -7.664], [6.628, 7.608, -7.535], [0.0, 10.701, -5.405], [0.0, 4.586, -5.405], [4.324, 10.701, -5.405], [4.324, 4.586, -5.405], [2.162, 3.057, -5.405], [2.162, 9.172, -5.405], [6.486, 3.057, -5.405], [6.486, 9.172, -5.405], [2.162, 1.529, -3.243], [2.162, 7.643, -3.243], [6.486, 1.529, -3.243], [6.486, 7.643, -3.243], [4.324, 6.115, -3.243], [4.324, 0.0, -3.243], [0.0, 6.115, -3.243], [0.0, 0.0, -3.243], [4.324, 4.586, -1.081], [4.324, 10.701, -1.081], [0.0, 4.586, -1.081], [0.0, 10.701, -1.081], [6.486, 9.172, -1.081], [6.486, 3.057, -1.081], [2.162, 9.172, -1.081], [2.162, 3.057, -1.081], [6.486, 7.643, 1.081], [6.486, 1.529, 1.081], [2.162, 7.643, 1.081], [2.162, 1.529, 1.081], [0.0, 0.0, 1.081], [0.0, 6.115, 1.081], [4.324, 0.0, 1.081], [4.324, 6.115, 1.081], [0.0, 10.701, 3.243], [0.0, 4.586, 3.243], [4.324, 10.701, 3.243], [4.324, 4.586, 3.243], [2.162, 3.057, 3.243], [2.162, 9.172, 3.243], [6.486, 3.057, 3.243], [6.486, 9.172, 3.243], [2.162, 1.529, 5.405], [2.162, 7.643, 5.405], [6.486, 1.529, 5.405], [6.486, 7.643, 5.405], [4.324, 6.115, 5.405], [4.324, 0.0, 5.405], [0.0, 6.115, 5.405], [0.0, 0.0, 5.405], [6.569, 9.258, 7.472], [2.157, 9.217, 7.507], [4.336, 10.672, 7.466], [6.35, 3.059, 7.606], [8.571, 4.608, 7.559], [4.178, 4.551, 7.558], [0.056, 10.821, 7.649], [1.932, 2.808, 7.748], [0.481, 1.046, 9.081], [6.502, 1.497, 9.81], [0.303, 6.043, 9.711], [4.649, 5.836, 9.898], [2.346, 7.783, 9.903], [2.597, 2.272, 10.103], [6.741, 7.726, 9.987], [4.729, 10.633, 10.668], [4.563, 3.545, 10.98], [1.672, 12.061, 11.248], [0.748, 4.057, 11.608], [7.793, 1.418, 12.985], [2.974, 6.146, 12.79], [0.101, 9.399, 12.38], [6.704, 5.527, 12.882], [3.418, 1.689, 13.405], [5.606, 11.211, 13.94], [5.924, 3.134, 15.548], [0.552, 7.145, 15.037], [1.24, 11.736, 15.347], [4.978, 7.249, 15.382], [-0.215, 1.506, 17.615], [4.151, 0.774, 17.258], [3.111, 4.96, 17.165], [2.652, 9.087, 16.992], [7.257, 5.627, 17.462], [7.152, 9.69, 16.552], [1.538, 3.434, 20.942], [5.803, 3.297, 21.122], [4.444, 7.444, 21.123], [2.662, 11.526, 21.216], [0.162, 7.427, 20.942], [6.928, 11.277, 20.976], [2.235, 5.158, 24.679], [6.46, 5.875, 25.088], [5.457, 9.971, 25.522], [4.562, 1.73, 24.95], [1.174, 9.003, 24.933], [0.104, 1.047, 24.53]]}}], "notes_on_the_results": {"notes": ["in cells 1 and 2 the two interfaces together are rich in the semiconductor's anions, as the search could choose among a face's endings and add atoms; a real contact with fewer to draw on could have another barrier", "in all of its cells the two crystals have mixed, so the interface isn't abrupt: the barrier there is that of the mixed layer found, and not of the contact's own crystal and face, and the interface energy includes the heat of that reaction, as far as this thin cell and short search let it go", "the search could add or remove atoms at the chemical potentials given, as if from a reservoir, and the interface energy includes what that gained; had the two crystals been their only source, with pure elements left over, the same cells would give −2.66 J/m², or less if those elements reacted in turn", "the calculated gap is 0.2 to 0.4 eV narrower than the measured one"]}, "run_times": ["structure search with the learned potential PET-MAD, 2 runs (89 to 126 atoms): 520 to 820 s each on 16 vCPUs (AMD EPYC).", "r²SCAN relaxation in our DFT code, 2 runs (89 to 126 atoms): 86 to 277 s each on 16 vCPUs (AMD EPYC).", "r²SCAN single point in our DFT code (89 atoms): 1,241 s on 16 vCPUs (Intel Xeon).", "r²SCAN single point in our DFT code (126 atoms): 177 s on 60 vCPUs (AMD EPYC)."]}